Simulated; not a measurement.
{"formula": "C8H10N2O7S", "space_group": "P-1", "property": "spin–orbit splittings at the band edges", "method": {"name": "r²SCAN with spin–orbit coupling", "program": "dft", "known_error": "In our tests on 11 semiconductors with no atom heavier than tellurium, r²SCAN's split-off energies were typically 5% under the measured ones (in Carrier and Wei, arXiv:cond-mat/0403409), while its gaps are usually too narrow, and its spin splittings have had only one test against measurement (Sakano et al., arXiv:1205.3005)."}, "notes": ["The bands, and so the gap, were made self-consistent with spin–orbit coupling, with no atom moved.", "The crystal has an inversion, which with time reversal keeps every level twofold, so no band's spins are split.", "Coordinates of k are in the reciprocal axes of the conventional cell.", "The remaining notes are on the crystal's structure and ground state.", "In a crystal of molecules, the gap in r²SCAN+rVV10 was typically 35 to 45% narrower than by G₀W₀ in our tests."], "structure": {"cell": {"a": 7.123, "b": 8.845, "c": 9.883, "alpha": 82.9, "beta": 71.35, "gamma": 65.45}, "sites": [["C", "2i", 0.0225, 0.2643, 0.0001], ["C", "2i", 0.2006, 0.6933, 0.5977], ["C", "2i", 0.2143, 0.5349, 0.578], ["C", "2i", 0.2303, 0.7942, 0.482], ["C", "2i", 0.2658, 0.4757, 0.4392], ["C", "2i", 0.2774, 0.7366, 0.3444], ["C", "2i", 0.288, 0.3064, 0.4206], ["C", "2i", 0.2974, 0.5787, 0.3225], ["H", "2i", 0.0322, 0.4097, 0.137], ["H", "2i", 0.0522, 0.1015, 0.8567], ["H", "2i", 0.1662, 0.7362, 0.7041], ["H", "2i", 0.1973, 0.3344, 0.6573], ["H", "2i", 0.2189, 0.9173, 0.4982], ["H", "2i", 0.292, 0.1157, 0.8542], ["H", "2i", 0.2573, 0.7262, 0.9934], ["H", "2i", 0.2846, 0.2884, 0.0208], ["H", "2i", 0.3396, 0.5328, 0.2157], ["H", "2i", 0.3548, 0.1469, 0.2786], ["O", "2i", 0.0739, 0.9913, 0.2105], ["O", "2i", 0.1766, 0.4425, 0.6937], ["O", "2i", 0.1881, 0.6807, 0.9447], ["O", "2i", 0.2592, 0.2139, 0.522], ["O", "2i", 0.3414, 0.2622, 0.2862], ["O", "2i", 0.4, 0.7732, 0.069], ["O", "2i", 0.4253, 0.957, 0.2201], ["N", "2i", 0.1279, 0.1566, 0.8934], ["N", "2i", 0.1216, 0.3253, 0.0563], ["S", "2i", 0.294, 0.8743, 0.2013]], "relaxed_in": "r²SCAN+rVV10", "starting_structure": "a measured one from the Crystallography Open Database"}, "values": {"r²SCAN_gap_without_the_coupling_eV": 3.37, "r²SCAN_gap_with_the_coupling_eV": 3.37, "valence_top_at": "near k = (0, 0.42, 0.25)", "conduction_bottom_at": "near k = (0.19, 0.54, −0.4)", "valence_spin_splitting_meV": 0, "valence_spin_splitting_coefficient_α_eV_Å": 0, "conduction_spin_splitting_meV": 0, "conduction_spin_splitting_coefficient_α_eV_Å": 0}, "ground_state": {"method": "r²SCAN+rVV10", "program": "dft", "energy_above_hull_meV_per_atom": 144, "magnetic_order": "none"}, "notes_on_the_results": {"notes": ["Without the coupling, neither edge is a threefold level that lies clear of the other bands, so no split-off energy is given.", "The remaining notes are on the crystal's structure and ground state.", "Its volume ends 5% smaller than in the measured structure from which it began. The calculation leaves out thermal and zero-point expansion."]}, "run_times": {"this_property": ["r²SCAN single point, 2 runs (56 atoms): 7 s (24 k-points) and 26 s (90 k-points) on 16 vCPUs.", "r²SCAN single point with band energies, 2 runs (56 atoms, 24 k-points): 13 s (bands at 52 k-points) and 18 s (bands at 94 k-points) on 16 vCPUs (AMD EPYC).", "r²SCAN+SOC single point with band energies (56 atoms, 24 k-points, with a search for the band edges over many further k-points): 34 s on 16 vCPUs (AMD EPYC).", "Together these used 26 vCPU-minutes."]}}